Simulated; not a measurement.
{"formula": "BaAu2SiSe3S", "space_group": "P1", "property": "Pockels effect", "method": {"name": "r²SCAN perturbation theory for χ⁽²⁾, the Raman tensors and the Born charges, and r²SCAN+rVV10 finite displacements for the vibrations at Γ, in a clamped cell at 0 K and at low optical frequency", "program": "The DFT code, with our own scripts for combining those by Veithen, Gonze and Ghosez's formula", "known_error": "In our tests on three crystals whose gaps in r²SCAN are under 1.5 eV, CdSe's r was 0.9 times the measured one, GaAs's 1.4 times, and CuCl's had the wrong sign."}, "notes": ["r is in Voigt's notation, with x along a and y in the plane of a and b. Symmetry gives the entries that aren't listed, and all change sign in the inverted crystal.", "Each largest value is over all polarisations of the light and directions of the field. The field's sense, which isn't given, is the one that makes r positive, and its parts' signs follow that.", "A field E changes the refractive index n by −n³rE/2.", "The electrons' and the ions' parts are given for the six largest entries only.", "The values leave out spin–orbit coupling."], "caution": "The crystal's structure or ground state is in some doubt; see the notes after the results.", "structure": {"cell": {"a": 6.518, "b": 6.527, "c": 6.517, "alpha": 74.21, "beta": 60.23, "gamma": 60.78}, "sites": [["Ba", "1a", 0, 0, 0], ["Au", "1a", 0.1731, 0.3166, 0.3244], ["Au", "1a", 0.8344, 0.6671, 0.6837], ["Si", "1a", 0.4877, 0.5002, 0.5113], ["Se", "1a", 0.4648, 0.5118, 0.1677], ["Se", "1a", 0.5375, 0.8301, 0.4942], ["Se", "1a", 0.8411, 0.1634, 0.5232], ["S", "1a", 0.1521, 0.4924, 0.8264]], "relaxed_in": "r²SCAN+rVV10", "starting_structure": "a calculated one from the Open Quantum Materials Database"}, "values": {"largest_r_pm_per_V": 6.92, "largest_n3r_pm_per_V": 111, "largest_n3r_over_the_permittivity_along_the_field_pm_per_V": 7.97, "of_the_largest_r": {"light_polarised": "at θ = 90° from z and φ = −94° from x", "field": "at θ = 88° from z and φ = −173° from x", "electrons_part_pm_per_V": 1.14, "ions_part_pm_per_V": 5.77, "clamped_permittivity_along_the_field": 14.0, "vibrations_that_give_most": [{"frequency_cm-1": 29, "part_pm_per_V": 6.65, "kinetic_energy": "55% on Ba, 21% on Au and 20% on Se"}, {"frequency_cm-1": 48, "part_pm_per_V": -1.19, "kinetic_energy": "83% on Au and 14% on Ba"}]}, "r_pm_per_V": {"r21": -6.86, "r31": 5.9, "r62": -1.58, "r53": 1.15, "r12": -0.68, "r22": -0.64, "r63": 0.39, "r32": -0.37, "r13": 0.37, "r42": -0.34, "r51": -0.34, "r33": 0.32, "r23": 0.24, "r43": -0.23, "r61": -0.21, "r11": -0.19, "r52": -0.11, "r41": 0.1}, "electrons_parts_pm_per_V": {"r21": -1.13, "r31": 1.06, "r62": -0.98, "r53": 0.87, "r12": -0.28, "r22": 0.13}, "ions_parts_pm_per_V": {"r21": -5.72, "r31": 4.84, "r62": -0.6, "r53": 0.28, "r12": -0.41, "r22": -0.77}, "refractive_indices_for_light_polarised": {"at θ = 30° from z and φ = 86° from x": 2.438, "at θ = 60° from z and φ = −84° from x": 2.541, "at θ = 86° from z and φ = −177° from x": 2.719}}, "ground_state": {"method": "r²SCAN+rVV10", "program": "dft", "energy_above_hull_meV_per_atom": 46, "magnetic_order": "none"}, "notes_on_the_results": {"notes": ["The electrons' response keeps r²SCAN's own gap, which is about 1.0 eV on its k-mesh, though a mesh can miss the band edges. The cell is clamped, as above its acoustic resonances, so the part that a piezoelectric strain adds is left out.", "An assumed error of 0.06 eV/Å² in the force constants could change the largest r by about 1.29 pm/V.", "The product n³r is largest for about the same light and field as r.", "The ratio of n³r to the clamped permittivity along the field is largest for about the same light and field as r.", "The remaining notes are on the crystal's structure and ground state.", "At its size, the gap in r²SCAN+rVV10 is typically 20 to 40% too narrow, by our tests, and can be under half the real one."]}, "run_times": {"this_property": ["r²SCAN DFPT Raman tensors and χ⁽²⁾ with their ground state (8 atoms, 4×4×4 k-mesh, 7×7×7 k-mesh for the density and further k-points of its own for the field's response): 23 min on 16 vCPUs (AMD EPYC).", "r²SCAN+rVV10 finite-difference Γ-point phonons with their ground state (8 atoms, 5×5×5 k-mesh): 3.8 min on 16 vCPUs (AMD EPYC).", "r²SCAN DFPT permittivity and Born charges with their ground state (8 atoms, 5×5×5 k-mesh, further k-points of its own for the field's response): 67 s on 16 vCPUs (AMD EPYC).", "Together these used 7.6 vCPU-hours."]}}